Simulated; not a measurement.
{"formula": "LaRh5P2", "space_group": "Immm", "property": "relaxed structure and formation energy", "method": {"name": "r²SCAN", "program": "dft", "known_error": "On compounds other than oxides and halides in our tests, it missed measured formation enthalpies by 0.06 eV per atom and volumes by 1.6% on average. Its competing phases and elements may have used any of our builds. Put on one zero, their energies agreed within 0.13 meV per atom in nine of ten, but about one magnetic run in fifty ended in another state."}, "notes": ["A learned potential took the relaxation's first steps, and DFT finished it. No distortion of lower symmetry was looked for, except any that an order of spins or orbitals brings, so the crystal may be unstable against one.", "The hull is built from a list of measured and predicted phases of these elements, in the same method. Most of those were relaxed by a learned potential and then loosely by DFT, which in a few left the potential's cell as it was.", "In our tests the cohesive energies of 22 transition metals missed by 0.4 eV per atom on average, and a compound carries its elements' errors in proportion.", "The states at the Fermi level are averaged over about 0.1 eV.", "A label such as Rh1 counts that element's sites, in the structure's order.", "The formation energy is relative to double hcp La, fcc Rh and black P (measured enthalpies usually start from red P or else from white P, which lies higher).", "Our list of phases has no other structure of this formula, so none was compared."], "values": {"formation_energy_eV_per_atom": -0.927, "energy_above_hull_meV_per_atom": 1, "cohesive_energy_eV_per_atom": 5.66, "band_gap_eV": 0.0, "states_at_fermi_level_per_eV_per_atom": 0.56, "unenhanced_sommerfeld_coefficient_mJ_per_K2_per_mol_of_atoms": 1.33, "density_g_per_cm3": 9.45, "volume_Å3_per_atom": 15.71, "magnetic_order": "none", "dimensions_of_bonding": 3, "is_polar": false, "nearest_neighbours_Å": {"Rh–P": 2.26, "La–Rh": 3.17}, "neighbours": {"La": "14 Rh (8 at 3.17, 2 at 3.37 and 4 at 3.57 Å), 4 P at 3.17 Å and 2 La at 3.93 Å", "Rh1": "2 P at 2.26 Å (180° apart), 8 Rh at 2.79 Å and 2 La at 3.37 Å", "Rh2": "3 P (1 at 2.27 and 2 at 2.52 Å), 6 Rh (1 at 2.69, 4 at 2.79 and 1 at 2.88 Å) and 3 La (2 at 3.17 and 1 at 3.57 Å)", "P": "7 Rh (1 at 2.26, 2 at 2.27 and 4 at 2.52 Å) and 2 La at 3.17 Å"}, "lowest_mixture_of_other_formulas": [{"formula": "LaRh3P", "space_group": "I4mm", "share_of_atoms": 0.625, "formation_energy_eV_per_atom": -0.977, "structure_is_from": "Alexandria"}, {"formula": "Rh2P", "space_group": "Fm-3m", "share_of_atoms": 0.375, "formation_energy_eV_per_atom": -0.844, "structure_is_from": "the Materials Project"}], "energy_above_that_mixture_meV_per_atom": 1}, "structure": {"cell": {"a": 3.934, "b": 6.731, "c": 9.495}, "sites": [["La", "2a", 0, 0, 0], ["Rh", "2d", 0.5, 0, 0.5], ["Rh", "8l", 0, 0.1999, 0.3482], ["P", "4j", 0.5, 0, 0.2618]], "relaxed_in": "r²SCAN", "before_relaxation": {"source": "a calculated one from the Alexandria database", "space_group": "Immm", "cell": {"a": 3.952, "b": 6.802, "c": 9.531}, "sites": [["La", "2a", 0, 0, 0], ["Rh", "2d", 0.5, 0, 0.5], ["Rh", "8l", 0, 0.2004, 0.3487], ["P", "4j", 0.5, 0, 0.2608]]}}, "notes_on_the_results": {"notes": ["Through its 4 P, La shares edges with 2 La and 4 Rh, and corners with 20 Rh. Through its 2 P, Rh1 shares corners with 4 La and 12 Rh (Rh–P–Rh 71 to 117°). Through its 3 P, Rh2 shares edges with 1 La and 3 Rh, and corners with 4 La and 12 Rh (Rh–P–Rh 71 to 142°).", "The relaxed crystal is itself among the listed phases, one from Alexandria.", "No lower state came from starting with parallel spins."]}, "run_times": {"relaxation_and_ground_state": ["The learned potential PET-MAD, first guess at the structure, which DFT may not use (8 atoms): 12 s on 4 vCPUs (Intel Xeon).", "r²SCAN single point, 5 runs (8 atoms): from 11 s (72 k-points, spin-polarised) to 24 s (720 k-points) on 4 vCPUs (AMD EPYC), summing to 77 s.", "r²SCAN relaxation, 2 runs (8 atoms): 8 s (288 k-points, 5 steps) and 12 s (720 k-points, 4 steps) on 16 vCPUs (AMD EPYC).", "r²SCAN single point with band energies (8 atoms, 360 k-points, bands at 286 k-points): 10 s on 16 vCPUs (AMD EPYC).", "Together these used 14 vCPU-minutes."]}}